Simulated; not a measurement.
{"formula": "AgBiS2", "space_group": "R-3m", "property": "point defect", "of": {"defect": "Bi on Ag's site"}, "method": {"name": "DD-RSH-CAM supercell at one k-point, with the atoms held where r²SCAN left them after a search in PBEsol, and corrected for its size", "program": "VASP 6.6.1, with our DFT code for the band gap and the permittivities, and pydefect 0.10.1 for the correction"}, "notes": ["Charges from +4 to +2 were calculated, in a supercell of 48 atoms whose images lie 10.5 Å apart. There, at one mean-value k-point, away from Γ, VASP relaxed nine defect structures with PBEsol, and then, with r²SCAN, the best at each charge that the defect held. A relaxation stops, often at its first step in the second functional, once it is predicted to gain under 4 meV more in the first or 8 meV in the second, and that gain is counted. One that runs out of steps may have up to 50 meV left. The size correction (after Kumagai and Oba) uses a static permittivity of 34 to 116 by axis.", "Only the nearest neighbours are listed, so longer bonds may be left out.", "A shallow level's depth isn't the hybrid's own, since the model takes its mass and permittivity from the study in r²SCAN.", "The remaining notes are on the crystal's structure and ground state.", "A measured crystal that otherwise matches it is reported with a distortion to a lower symmetry, which the calculated one lacks.", "A real form can lie above another if it is made at high pressure or temperature. DFT can also misrank two forms, as r²SCAN puts rutile above anatase, and hcp Co above bcc.", "r²SCAN puts Cu's and Ag's filled d levels too high, so such a compound's gap is typically 0.6 to 1.1 eV too narrow, and can close.", "With spin–orbit coupling a gap in r²SCAN is usually too narrow, so it needn't be nearer the real one than the gap without."], "caution": "Some of these results are doubtful; see the notes after them.", "structure": {"cell": {"a": 4.027, "c": 19.014}, "sites": [["Ag", "3a", 0, 0, 0], ["Bi", "3b", 0, 0, 0.5], ["S", "6c", 0, 0, 0.2524]], "relaxed_in": "r²SCAN", "starting_structure": "a measured one from the Crystallography Open Database"}, "values": {"host_band_gap_eV": 1.03, "stable_charges": [2, 1, 0], "further_charges_may_be_stable": true, "transition_levels": [{"charges": "+2/+1", "above_valence_band_eV": 1.03, "below_conduction_band_eV": 0.0, "kind": "shallow donor"}, {"charges": "+1/0", "above_valence_band_eV": 1.03, "below_conduction_band_eV": 0.0, "kind": "shallow donor"}]}, "ground_state": {"method": "r²SCAN", "program": "our DFT code", "energy_above_hull_meV_per_atom": 10, "magnetic_order": "none"}, "notes_on_the_results": {"notes": ["VASP then ran DD-RSH-CAM on one of the defect's structures and on the perfect cell, with the atoms held. Those are the states that were stable in r²SCAN or might become so, and the hybrid hasn't tested any other charge. The valence-band top is the perfect cell's highest level, moved by r²SCAN's step from its k-point to the true top, and the gap of 1.0 eV is DD-RSH-CAM's by our DFT code. These values leave out spin–orbit coupling, which narrows the ground state's gap by 0.42 eV. DD-RSH-CAM's share of exact exchange falls from 100% at short range to 7% at long range, which is the inverse of the crystal's electronic permittivity, and is half way between at 0.4 Å.", "As the Fermi level rises through the gap, the defect's charge goes from +2 to +1, then 0. (+2/+1) is shallow: no supercell had that charge, and a hydrogen-like model with a calculated band mass of 0.27 free-electron masses binds it by under 0.01 eV. (+1/0) is shallow: no supercell had that charge, and a hydrogen-like model with a calculated band mass of 0.27 free-electron masses binds it by under 0.01 eV. No negative state was found to be stable in the gap.", "Counting from the valence-band top, the study from r²SCAN's energies, in HSE06's gap of 1.1 eV, has (+2/+1) shallow, under 0.01 eV from the conduction-band bottom by a hydrogen-like model; (+1/0) shallow, under 0.01 eV from the conduction-band bottom by a hydrogen-like model.", "At a charge of +2, it has 6 S at 2.79 to 2.82 Å, where Ag had 6 S at 2.79 Å.", "No run was made at a charge of +1 and 0, so a deeper state there isn't ruled out. No run was made at a negative charge, since the search stops where PBEsol shows no level of the defect's own for more electrons, so such a state isn't ruled out.", "The remaining notes are on the crystal's structure and ground state.", "The crystal's relaxation began in space group P-3m1 with 12 atoms in the primitive cell, and ended within 0.03 Å of the higher symmetry of space group R-3m.", "The crystal lies 10 meV per atom above another structure of this formula, one from our own calculations in space group P3_121."], "on_the_method": {"known_error": "This sort of defect wasn't checked systematically, but donors' levels deeper than 0.1 eV were 0.4 eV from measured ones on average, and anion vacancies' 0.2 eV."}}, "run_times": {"this_property": ["Our DFT code, r²SCAN DFPT permittivity and Born charges with their ground state (4 atoms, 196 k-points, 784-point k-mesh for the density and further k-points of its own for the field's response): 74 s on 4 vCPUs (AMD EPYC).", "Our DFT code, RPA@r²SCAN dielectric matrix at one q-point with its ground state (4 atoms, 4 k-points, 799 empty bands, 150 eV screening cutoff): 7 s on 4 vCPUs (AMD EPYC).", "Our DFT code, DD-RSH-CAM single point, 2 runs (4 atoms, 196 k-points): 22 s each on 16 vCPUs (AMD EPYC).", "Our DFT code, DD-RSH-CAM's screened stand-in single point with band energies (4 atoms, 196 k-points, bands at 6 k-points): 49 s on 16 vCPUs (AMD EPYC).", "Our DFT code, r²SCAN single point (4 atoms, 108 k-points): 5 s on 4 vCPUs (AMD EPYC).", "Our DFT code, HSE06 single point with band energies (4 atoms, 196 k-points, bands at 6 k-points): 70 s on 16 vCPUs (AMD EPYC).", "Our DFT code, HSE06 single point (4 atoms, 196 k-points): 15 s on 16 vCPUs (AMD EPYC).", "Our DFT code, r²SCAN single point with band energies (4 atoms, 196 k-points, bands at 4 k-points): 6 s on 4 vCPUs (AMD EPYC).", "Our DFT code, r²SCAN DFPT Γ-point phonons, permittivity and Born charges with their ground state (4 atoms, 196 k-points, 784-point k-mesh for the density and further k-points of its own for the field's response): 71 s on 4 vCPUs (AMD EPYC).", "Our DFT code, r²SCAN DFPT Γ-point phonons with their ground state (4 atoms, 864 k-points): 16 s on 16 vCPUs (AMD EPYC).", "pydefect, finite-size charge corrections, 11 runs: 2 to 3 s each on 4 vCPUs, summing to 24 s.", "Its runs, timed or not, include those on the perfect crystal, and the semilocal search for the defect's structures."]}}